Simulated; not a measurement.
{"formula": "KMgIrH6", "space_group": "P312", "property": "refractive index and optical absorption", "method": {"name": "r²SCAN by independent particles, moved to HSE06's gap, without excitons, local fields, phonons or spin–orbit coupling", "program": "dft", "known_error": "In our tests on 54 crystals with direct gaps over 1.2 eV, it missed the refractive index measured below the gap by 3% on average, while Abbe numbers were about a quarter too high, and absorption near the edge was often only half the measured."}, "notes": ["If p, d or f levels of Ir form a band edge, spin–orbit coupling mixes them, which can brighten a weak or forbidden transition, though not one that parity forbids, and can shrink the spread between polarisations.", "If this gap lies between the filled and the empty d levels of Ir, excitations within that shell can absorb light far below it.", "The onsets share the error of HSE06's gap. In our tests on nine compounds of Pd, Pt or Ir without moments, none an oxide, fluoride or chloride, HSE06 missed the measured gap by 0.3 eV on average, either way.", "Coordinates of k are in the reciprocal axes of the conventional cell.", "The remaining notes are on the crystal's structure and ground state.", "The gap in r²SCAN is typically 20 to 30% too narrow, by our tests.", "With spin–orbit coupling a gap in r²SCAN is usually too narrow, so it needn't be nearer the real one than the gap without."], "caution": "Some of these results are doubtful; see the notes after them.", "structure": {"cell": {"a": 4.764, "c": 5.791}, "sites": [["K", "1a", 0, 0, 0], ["Mg", "1d", "1/3", "2/3", 0.5], ["Ir", "1f", "2/3", "1/3", 0.5], ["H", "6l", 0.3876, 0.0612, 0.6756]], "relaxed_in": "r²SCAN", "starting_structure": "a calculated one from the Alexandria database"}, "values": {"refractive_index_at_long_wavelengths": 1.81, "electronic_permittivity": 3.28, "refractive_index_at_589_nm": 1.85, "refractive_index_at_589_nm_by_polarisation": {"across c": 1.87, "along c": 1.8}, "birefringence_at_long_wavelengths": 0.056, "birefringence_at_589_nm": 0.064, "abbe_number": 31, "onset_of_direct_absorption_at_1_per_μm_eV": 4.85, "onset_above_band_gap_eV": 0.33, "onset_of_direct_absorption_at_10_per_μm_eV": 5.74, "direct_absorption_at_589_nm_per_μm": 0, "efficiency_of_an_ideal_solar_cell_0.5_μm_thick_by_direct_absorption_percent": 0.0}, "ground_state": {"method": "r²SCAN", "program": "dft", "energy_above_hull_meV_per_atom": 0, "magnetic_order": "none"}, "notes_on_the_results": {"notes": ["Every transition is moved up by 0.96 eV, which makes the least direct gap 4.68 eV, as in HSE06. The band gap in HSE06 is 4.51 eV, and without phonons nothing is absorbed between the two.", "The transition across r²SCAN's least direct gap, at a point near k = (0.67, −0.33, 0.41), is forbidden or nearly so: its Kane energy 2|p|²/m is under 0.01 eV. The first transition at that point whose mean Kane energy is 1 eV or more lies 1.29 eV higher.", "Some polarisation reaches 1 per μm at 4.81 eV, and at 5.18 eV all of them do, a spread of 0.36 eV. By axis, it is first reached at 4.81 eV across c and 5.18 eV along c.", "Up to 12 eV, the mean ε₂, smoothed by 0.1 eV, has peaks of 6.9 at 7.8 eV and 4.5 at 9.0 eV.", "Spin–orbit coupling, which is left out, narrows the least direct gap by 0.43 eV, and may move the onsets by as much."]}, "run_times": {"this_property": ["HSE06 single point with band energies (9 atoms, 4×4×4 k-mesh, bands at 3 k-points): 13 s on 16 vCPUs (Intel Xeon).", "r²SCAN single point with independent-particle optics (9 atoms, 180 k-points, 52 bands, k·p interpolation between the k-points): 23 s on 4 vCPUs (Intel Xeon).", "r²SCAN single point with independent-particle optics (9 atoms, 180 k-points, 1 k-point for the optics, 21 empty bands): 9 s on 4 vCPUs (Intel Xeon).", "Together these used 5.6 vCPU-minutes."]}}